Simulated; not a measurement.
{"formula": "C6H12N2O8S3Zn", "space_group": "P2_1", "property": "refractive index and optical absorption", "method": {"name": "r²SCAN+rVV10 by independent particles, moved to HSE06's gap, without excitons, local fields, phonons or spin–orbit coupling", "program": "dft", "known_error": "In our tests on 54 crystals with direct gaps over 1.2 eV, it missed the refractive index measured below the gap by 3% on average, while Abbe numbers were about a quarter too high, and absorption near the edge was often only half the measured."}, "notes": ["Local fields would lower the index and the absorption most for light polarised perpendicular to its chains.", "Coordinates of k are in the reciprocal axes of the conventional cell.", "The remaining notes are on the crystal's structure and ground state.", "The gap in r²SCAN+rVV10 is typically 20 to 30% too narrow, by our tests."], "values": {"refractive_index_at_long_wavelengths": 1.8, "electronic_permittivity": 3.25, "refractive_index_at_589_nm": 1.84, "refractive_index_at_589_nm_by_polarisation": {"at 41° from a": 1.73, "along b": 1.8, "at 36° from c": 2.0}, "birefringence_at_long_wavelengths": 0.23, "birefringence_at_589_nm": 0.267, "abbe_number": 24, "onset_of_direct_absorption_at_1_per_μm_eV": 4.11, "onset_above_band_gap_eV": 0.0, "onset_of_direct_absorption_at_10_per_μm_eV": 4.16, "direct_absorption_at_589_nm_per_μm": 0, "efficiency_of_an_ideal_solar_cell_0.5_μm_thick_by_direct_absorption_percent": 0.0}, "structure": {"cell": {"a": 5.028, "b": 9.169, "c": 13.575, "beta": 94.44}, "sites": [["N", "2a", 0.0638, 0, 0.2946], ["N", "2a", 0.1181, 0.5672, 0.6506], ["H", "2a", 0.0386, 0.5691, 0.9484], ["H", "2a", 0.0597, 0.077, 0.1652], ["H", "2a", 0.1814, 0.1164, 0.8785], ["H", "2a", 0.2243, 0.0412, 0.7783], ["H", "2a", 0.329, 0.3914, 0.0159], ["H", "2a", 0.3019, 0.6879, 0.735], ["H", "2a", 0.3025, 0.509, 0.0939], ["H", "2a", 0.3699, 0.3095, 0.4272], ["H", "2a", 0.3293, 0.3323, 0.8354], ["H", "2a", 0.455, 0.9773, 0.1864], ["H", "2a", 0.4454, 0.9311, 0.6404], ["H", "2a", 0.4463, 0.2781, 0.2193], ["Zn", "2a", 0.1135, 0.8318, 0.8833], ["C", "2a", 0.1583, 0.8793, 0.3354], ["C", "2a", 0.132, 0.4348, 0.3188], ["C", "2a", 0.1603, 0.4958, 0.5699], ["C", "2a", 0.2733, 0.8105, 0.0923], ["C", "2a", 0.3688, 0.4193, 0.3956], ["C", "2a", 0.4653, 0.8588, 0.1784], ["O", "2a", 0.0495, 0.7624, 0.1066], ["O", "2a", 0.061, 0.0139, 0.666], ["O", "2a", 0.0595, 0.1293, 0.1019], ["O", "2a", 0.1572, 0.3585, 0.2417], ["O", "2a", 0.1934, 0.4527, 0.0455], ["O", "2a", 0.2869, 0.0399, 0.8497], ["O", "2a", 0.3631, 0.8281, 0.0076], ["O", "2a", 0.3833, 0.7332, 0.7958], ["S", "2a", 0.0243, 0.8373, 0.4463], ["S", "2a", 0.4058, 0.7706, 0.293], ["S", "2a", 0.3981, 0.5528, 0.4927]], "relaxed_in": "r²SCAN+rVV10", "starting_structure": "a measured one from the Crystallography Open Database"}, "ground_state": {"method": "r²SCAN+rVV10", "program": "dft", "energy_above_hull_meV_per_atom": 173, "magnetic_order": "none"}, "notes_on_the_results": {"notes": ["Every transition is moved up by 0.83 eV, which makes the least direct gap 4.11 eV, as in HSE06. That is also its band gap.", "The transition across r²SCAN+rVV10's least direct gap, at a point near k = (0.22, 0.01, 0), is weak: its Kane energy 2|p|²/m is 0.42 eV, as a mean over polarisations. The first transition at that point whose mean Kane energy is 1 eV or more lies 2.78 eV higher. But absorption is strong just above that gap, so the transition across the least direct gap doesn't describe the edge.", "Some polarisation reaches 1 per μm at 4.11 eV, and at 4.30 eV all of them do, a spread of 0.18 eV. The first polarisation lies at 42° from a and the last at 42° from c, 86° apart.", "Up to 11 eV, the mean ε₂, smoothed by 0.1 eV, has peaks of 3.3 at 4.3 eV, 0.94 at 5.2 eV and 3.0 at 7.5 eV.", "The onsets share the error of HSE06's gap. In our tests on crystals other than halides to which it gave 4 to 6 eV, HSE06 missed 14 measured band gaps by 0.4 eV on average, nearly always too narrow, and 28 edges of absorption by as much, either way.", "The remaining notes are on the crystal's structure and ground state.", "Its volume ends 6% smaller than in the measured structure from which it began. The calculation leaves out thermal and zero-point expansion."]}, "run_times": {"this_property": ["HSE06 single point with band energies (64 atoms, 8 k-points, bands at 7 k-points): 61 s on 16 vCPUs (AMD EPYC).", "r²SCAN+rVV10 single point with independent-particle optics (64 atoms, 30 k-points, 277 bands, k·p interpolation between the k-points): 81 s on 16 vCPUs (AMD EPYC).", "r²SCAN+rVV10 single point with independent-particle optics (64 atoms, 30 k-points, 1 k-point for the optics, 89 empty bands): 62 s on 16 vCPUs (AMD EPYC).", "Together these used 54 vCPU-minutes."]}}